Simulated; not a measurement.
{"material": "LaOs2Si2", "space_group": "I4/mmm (139)", "method": "Plane-wave PAW DFT in our DFT code, on a perfect, fully ordered crystal, which may really be disordered, or stable only at another pressure or temperature. The main method, r²SCAN, relaxed it at 0 K within its space group, and searched its primitive cell for a lower electronic or magnetic state. Its Fermi surface is in r²SCAN, PBEsol, LAK (the meta-GGA of Lebeda, Aschebrock and Kümmel), HSE06 and r²SCAN with spin–orbit coupling, all from that structure and any moments, with no further search. Spin–orbit coupling is left out unless it's named. The interpolated bands were cut into sheets at a row of energies, for a thermal mean at 295 K, and Chambers's formula was summed over the electrons' semiclassical orbits on them, without magnetic breakdown. Except in any section on phonons, the scattering isn't calculated. Every state is assumed to have either the same mean free path λ or the same relaxation time, whose size then cancels from the weak-field Hall coefficient.", "definitions": "The Hall tensor R is that of E = (R B) × J, and is negative for electrons. Its mean is a third of its trace. The Hall density is 1/|eR|, from that mean, and counts the carriers only for a single round pocket. ρλ is the resistivity times an equal path, and its mean is that of the mean conductivity. The Hall mobility is the size of the mean R over the mean resistivity, so in an anisotropic metal it mixes directions. It's left out where the anisotropy is extreme, or puts it above the mobility for every choice of axes. The ballistic conductance is per area of the named plane. x lies along a, y in the plane of a and b, and z at right angles to both.", "tests": "Our tests, as shares of a Hall tensor's largest component (or of 0.5e-10 m³/C, if that is more), for assumed scattering: in the main method, finer meshes and sheets moved about 4,000 metals' tensors at 0 K by a median 0.3%, about one in 100 by over 10%, and the worst by 56%. Our own sum over the triangles stands in for the orbits where the usual sheets failed, where ρλ differs over tenfold between directions, or where the tensors at 0 and 295 K lie very far apart. In PBEsol, VASP with BoltzTraP2 repeated 131 cells of up to 8 atoms within a median 2.5% for equal paths and 5% for equal times, though a tenth were over about 20% off, and the worst 73%. The finer settings moved the mean transverse magnetoresistance at 100 T nm by a median 0.3% of itself and up to 20%, where it's over 0.001%. HSE06's k-mesh is twice as coarse as the others', and neither it nor the phonons' meshes were tested.", "lab_check": "Our Hall coefficients missed their lab check, which was fixed beforehand for equal paths. In 15 nonmagnetic compounds at room temperature, two of them silicides and none an aluminide, the main method's differed from the measured ones by a median 59%, with one sign wrong, and 5 of 14 elements' signs were wrong too. For equal times the compounds' differed by 57%, with no sign wrong. With the phonons' own scattering they differed by 39%, with no sign wrong, in the 14 that gave a value. Most of the measurements are of films or were read off figures, and three doubtful ones were left out. Other studies of three of our worst misses, which we looked for only afterwards, differ from those used by up to tenfold and lie nearer to ours, so these figures may overstate our errors up to twofold.", "series": ["Crystals in I4/mmm with 2 Os, 2 Si and 1 X in the primitive cell: Hall coefficients", "Crystals in I4/mmm with 1 La, 2 Si and 2 X in the primitive cell: Hall coefficients"], "doubts": ["Some of these results are doubtful; see the notes after them."], "with_the_phonons'_scattering": "Its phonons weren't calculated, so its stability is unchecked too.", "Hall_coefficient_at_295_K_for_assumed_scattering_1e-10_m3_C": {"r²SCAN": {"equal_mean_free_paths": {"field along a": 3.2, "field along c": 3.91, "mean": 3.43}, "equal_relaxation_times": {"field along a": 4.11, "field along c": 4.05, "mean": 4.09}}, "PBEsol": {"equal_mean_free_paths": {"field along a": 2.1, "field along c": 5.47, "mean": 3.22}, "equal_relaxation_times": {"field along a": 3.79, "field along c": 5.09, "mean": 4.22}}, "LAK": {"equal_mean_free_paths": {"field along a": 3.61, "field along c": 2.37, "mean": 3.19}, "equal_relaxation_times": {"field along a": 4.18, "field along c": 3.67, "mean": 4.01}}, "HSE06": {"equal_mean_free_paths": {"field along a": 3.23, "field along c": 0.819, "mean": 2.43}, "equal_relaxation_times": {"field along a": 4.36, "field along c": 2.94, "mean": 3.88}}, "r²SCAN with spin–orbit coupling": {"equal_mean_free_paths": {"field along a": 3.5, "field along c": 2.0, "mean": 3.0}, "equal_relaxation_times": {"field along a": 3.9, "field along c": 4.68, "mean": 4.16}}}, "its_mean_for_equal_paths": {"sign": "All 5 methods with a value have it positive, though they share that assumption.", "range_across_methods_1e-10_m3_C": 1.0, "as_percent_of_their_mean_size": 33.0}, "from_that_mean": {"r²SCAN": {"sign": "as of holes", "Hall_density_1e22_per_cm3": 1.82, "Hall_density_per_atom": 0.326, "Hall_mobility_for_each_nm_of_path_cm2_V_s": 2.14}, "PBEsol": {"sign": "as of holes", "Hall_density_1e22_per_cm3": 1.94, "Hall_density_per_atom": 0.348, "Hall_mobility_for_each_nm_of_path_cm2_V_s": 2.11}, "LAK": {"sign": "as of holes", "Hall_density_1e22_per_cm3": 1.95, "Hall_density_per_atom": 0.351, "Hall_mobility_for_each_nm_of_path_cm2_V_s": 2.01}, "HSE06": {"sign": "as of holes", "Hall_density_1e22_per_cm3": 2.57, "Hall_density_per_atom": 0.462, "Hall_mobility_for_each_nm_of_path_cm2_V_s": 1.45}, "r²SCAN with spin–orbit coupling": {"sign": "as of holes", "Hall_density_1e22_per_cm3": 2.08, "Hall_density_per_atom": 0.374, "Hall_mobility_for_each_nm_of_path_cm2_V_s": 1.84}}, "by_band_in_r²SCAN_for_equal_paths": {"about": "The bands near the Fermi level, upwards in energy, but for those with next to no part. Two that a screw axis sticks together on a face of the zone count as one.", "bands": [{"percent_of_the_conductivity": 1.8, "part_of_the_mean_Hall_coefficient_1e-10_m3_C": 0.73}, {"percent_of_the_conductivity": 5.4, "part_of_the_mean_Hall_coefficient_1e-10_m3_C": 1.08}, {"percent_of_the_conductivity": 9.1, "part_of_the_mean_Hall_coefficient_1e-10_m3_C": 1.28}, {"percent_of_the_conductivity": 73.5, "part_of_the_mean_Hall_coefficient_1e-10_m3_C": 2.61}, {"percent_of_the_conductivity": 10.3, "part_of_the_mean_Hall_coefficient_1e-10_m3_C": -2.26}]}, "magnetoresistance": {"about": "The rise of the resistivity in a field, in % and to no finer than 0.001, for equal paths. It depends only on the field times the path. A mean is over fields and currents along x, y and z. These values have no lab check.", "transverse_mean": {"r²SCAN": {"100 T nm": 0.74, "1000 T nm": 21.0}, "PBEsol": {"100 T nm": 1.0, "1000 T nm": 25.0}, "LAK": {"100 T nm": 0.7, "1000 T nm": 20.0}, "HSE06": {"100 T nm": 0.56, "1000 T nm": 19.0}, "r²SCAN with spin–orbit coupling": {"100 T nm": 0.45, "1000 T nm": 18.0}}, "longitudinal_mean": {"r²SCAN": {"100 T nm": 0.24, "1000 T nm": 3.9}, "PBEsol": {"100 T nm": 0.39, "1000 T nm": 5.3}, "LAK": {"100 T nm": 0.19, "1000 T nm": 3.5}, "HSE06": {"100 T nm": 0.15, "1000 T nm": 3.3}, "r²SCAN with spin–orbit coupling": {"100 T nm": 0.091, "1000 T nm": 2.3}}, "in_r²SCAN_at_100_T_nm": {"field along x": {"current along x": 0.33, "current along y": 0.77, "current along z": 0.37}, "field along y": {"current along x": 0.77, "current along y": 0.33, "current along z": 0.37}, "field along z": {"current along x": 1.1, "current along y": 1.1, "current along z": 0.065}}}, "Fermi_surface": {"r²SCAN": {"rho_lambda_1e-16_ohm_m2": {"along a": 22.9, "along c": 10.0, "mean": 16.1}, "mean_speed_1e5_m_s": 5.86, "ballistic_conductance_1e15_S_m2": {"(001)": 0.622, "(100)": 0.376, "(110)": 0.382, "(101)": 0.425, "(111)": 0.389}}, "PBEsol": {"rho_lambda_1e-16_ohm_m2": {"along a": 22.0, "along c": 9.47, "mean": 15.3}, "mean_speed_1e5_m_s": 5.42, "ballistic_conductance_1e15_S_m2": {"(001)": 0.656, "(100)": 0.391, "(110)": 0.401, "(101)": 0.445, "(111)": 0.409}}, "LAK": {"rho_lambda_1e-16_ohm_m2": {"along a": 22.4, "along c": 10.1, "mean": 15.9}, "mean_speed_1e5_m_s": 5.88, "ballistic_conductance_1e15_S_m2": {"(001)": 0.622, "(100)": 0.384, "(110)": 0.386, "(101)": 0.432, "(111)": 0.393}}, "HSE06": {"rho_lambda_1e-16_ohm_m2": {"along a": 25.0, "along c": 10.1, "mean": 16.7}, "mean_speed_1e5_m_s": 6.97, "ballistic_conductance_1e15_S_m2": {"(001)": 0.617, "(100)": 0.352, "(110)": 0.357, "(101)": 0.404, "(111)": 0.367}}, "r²SCAN with spin–orbit coupling": {"rho_lambda_1e-16_ohm_m2": {"along a": 22.3, "along c": 10.6, "mean": 16.3}, "mean_speed_1e5_m_s": 5.42, "ballistic_conductance_1e15_S_m2": {"(001)": 0.601, "(100)": 0.381, "(110)": 0.387, "(101)": 0.423, "(111)": 0.389}}}, "at_0_K": {"Hall_coefficient_1e-10_m3_C": {"r²SCAN": {"equal_mean_free_paths": {"field along a": 3.43, "field along c": 5.36, "mean": 4.07}, "equal_relaxation_times": {"field along a": 4.18, "field along c": 3.97, "mean": 4.11}}}, "largest_change_of_a_component_with_finer_meshes_and_sheets_in_r²SCAN": {"equal_mean_free_paths": {"1e-10_m3_C": 0.003, "percent_of_the_largest_component": 0.1}, "equal_relaxation_times": {"1e-10_m3_C": 0.002, "percent_of_the_largest_component": 0.1}}}, "copper_calculated_likewise": {"Hall_coefficient_at_295_K_1e-10_m3_C": {"with_the_phonons'_scattering": {"r²SCAN": -0.399, "PBEsol": -0.389, "RPBE": -0.477}, "equal_mean_free_paths": {"r²SCAN": -0.357, "PBEsol": -0.358, "LAK": -0.35, "HSE06": -0.375}, "equal_relaxation_times": {"r²SCAN": -0.452, "PBEsol": -0.453, "LAK": -0.444, "HSE06": -0.472}}, "transverse_magnetoresistance_at_100_T_nm_percent": {"r²SCAN": 0.027, "PBEsol": 0.027, "LAK": 0.027, "HSE06": 0.028}}, "structure_in_r²SCAN": {"conventional_cell": {"lengths_A": [4.2327, 4.2327, 10.0238], "angles_deg": [90.0, 90.0, 90.0]}, "primitive_vectors_A": [[-2.1163, 2.1163, 5.0119], [2.1163, -2.1163, 5.0119], [2.1163, 2.1163, -5.0119]], "fractional_sites": [["La", 0.0, 0.0, 0.0], ["Os", 0.75, 0.25, 0.5], ["Os", 0.25, 0.75, 0.5], ["Si", 0.3613, 0.3613, 0.0], ["Si", 0.6387, 0.6387, 0.0]]}, "notes_on_the_results": {"doubts": ["In r²SCAN its ρλ differs 2.3-fold between directions, so a polycrystal's Hall coefficient can lie far from this mean."]}, "run_times": ["r²SCAN relaxation of the crystal, with a search for lower electronic states, in our DFT code (5 atoms): 429 s on 32 vCPUs (Intel Xeon).", "r²SCAN Fermi sheets at 295 K, with their orbits in a magnetic field, in our DFT code (5 atoms): 484 s on 16 vCPUs (Intel Xeon).", "r²SCAN Fermi sheets at 0 K, with their orbits in a magnetic field, in our DFT code, 2 runs (5 atoms): 24 to 112 s each on 16 vCPUs (AMD EPYC, Intel Xeon).", "PBEsol Fermi sheets at 295 K, with their orbits in a magnetic field, in our DFT code (5 atoms): 119 s on 16 vCPUs (AMD EPYC).", "LAK Fermi sheets at 295 K, with their orbits in a magnetic field, in our DFT code (5 atoms): 109 s on 16 vCPUs (AMD EPYC).", "HSE06 Fermi sheets at 295 K, with their orbits in a magnetic field, in our DFT code (5 atoms): 220 s on 16 vCPUs (Intel Xeon).", "r²SCAN with spin–orbit coupling Fermi sheets at 295 K, with their orbits in a magnetic field, in our DFT code (5 atoms): 302 s on 16 vCPUs (Intel Xeon)."]}